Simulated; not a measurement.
{"formula": "NiMn2Se4", "space_group": "C2/m", "property": "Bader charges", "method": {"name": "r²SCAN, with Bader's analysis of the density", "program": "our DFT code", "known_error": "In our tests on over 100 crystals, our DFT code's and VASP's mean charges of an element differed by 0.01 e in the median, and by about 0.3 e at most, in perchlorates, where our DFT code's match a calculation with all the electrons."}, "notes": ["Sites are numbered by element in the order of the structure's list, and are given only where an element's atoms differ by 0.05 e or more.", "A Bader charge is not an oxidation state: in a salt it's usually smaller, and in an alloy it also counts how the atoms share the space.", "Our own script averages the atoms' charges, and gives any maximum of the density on a bond between two like atoms of a non-metal or metalloid to those atoms.", "Electrons between the atoms, as in an electride, count as an atom's unless the density has a maximum there.", "The remaining notes are on the crystal's structure and ground state.", "Without a U, r²SCAN can turn an insulating sulfide or selenide with moments into a metal, as r²SCAN did GaV₄S₈ in our tests, though most such metals had no gap in HSE06 either.", "r²SCAN can give a metal moments that are too large, or that the real one lacks, and can choose the wrong order."], "caution": "The crystal's structure or ground state is in some doubt; see the notes after the results.", "structure": {"cell": {"a": 12.894, "b": 3.668, "c": 6.366, "beta": 117.73}, "sites": [["Ni", "2a", 0, 0, 0], ["Mn", "4i", 0.2603, 0, 0.2777], ["Se", "4i", 0.1146, 0, 0.4474], ["Se", "4i", 0.3709, 0, 0.0267]], "relaxed_in": "r²SCAN", "starting_structure": "a calculated one from the Alexandria database"}, "values": {"mean_charges_e": {"Ni": 0.62, "Mn": 1.16, "Se": -0.73}, "charges_of_unlike_sites_e": {"Se1": -0.7, "Se2": -0.77}, "mean_basin_volumes_Å3": {"Ni": 11.3, "Mn": 11.0, "Se": 25.0}}, "ground_state": {"method": "r²SCAN", "program": "our DFT code", "energy_above_hull_meV_per_atom": 33, "magnetic_order": "ferrimagnetic"}, "notes_on_the_results": {"notes": ["The remaining notes are on the crystal's structure and ground state.", "Another structure of this formula, one from Alexandria in space group Fd-3m, lies 18 meV per atom below the crystal."]}, "run_times": {"this_property": ["Our DFT code, r²SCAN single point with Bader charges (7 atoms, 784 k-points, spin-polarised): 65 s on 16 vCPUs (AMD EPYC)."]}}